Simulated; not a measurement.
{"material": "amorphous SiO₂/largely crystalline HfO₂ with an oxide layer of 75% Li and 25% Th", "family": "dipole layers between amorphous silica and largely crystalline hafnia", "design": {"dopant": "Th", "codopant": "Li", "share": 75}, "added_cations_1e14_per_cm2": {"Li": 5.44, "Th": 1.81}, "method": "Learned potentials made this structure. NEP89 quenched the two films, and PET-MAD relaxed them, and then, with every mass set to 25 u, melted the middle of the stack at 5000 K, held it at 3200 K for 4.5 ps, cooled it to 1400 K in 9 ps and then to 100 K, and relaxed it. r²SCAN at 500 eV (PAW, Γ point, dipole correction) then relaxed it for up to 12 steps, towards 0.12 eV/Å. Atoms tagged 0 stayed where the potentials put them, and those tagged 2 moved as one body. The undoped stacks' and crystalline oxides' values were calculated beforehand in the DFT code, with the same PAW files. A threshold shift is the vacuum step of a blank, which is the same stack with a layer of HfO₂, less this stack's.", "check_against_measurements": "This method missed its check: for six elements, differences between mean shifts were 0.32 V off, where 0.25 was allowed and predicting no change gives 0.44. That supports a large change's direction, and not its size. The other quantities are unchecked. No measured shift was compared for Li. No measured shift was compared for Th.", "limits": "There is no silicon channel, gate metal or fixed charge, and the layer was put at the interface by hand. The potentials have no explicit long-range electrostatics. PET-MAD's energies favour large dipoles more than r²SCAN's do, so it probably exaggerates differences between layers. The slab's free faces can set its gap. The melt's height is fixed by an assumed volume for each oxide, which the added thickness mostly repeats.", "note": "This is one small glass. Its step scatters from glass to glass by 0.6 to 1.2 V, depending on the layer, so only the mean of many is a prediction. A state's shares are as the DFT code divides it among the atoms, and another division would give other shares.", "zero_of_the_shifts": "The blank only adds HfO₂ to HfO₂, which should shift nothing, yet its vacuum step lies 0.26 ± 0.05 V from that of the stack with no layer, for an unknown cause. So the zero of these shifts is unsure by about that much, and those from the blank were mostly more negative than the measured ones.", "threshold_shift_of_all_cells_V": {"mean": -0.895, "standard_error": 0.072, "cells": 128, "mean_from_the_stack_with_no_layer": -0.631}, "r2SCAN": {"vacuum_step_hafnia_less_silica_eV": -0.792, "slab_gap_eV": 4.043, "highest_filled_state_shares": {"O": 0.94, "Si": 0.0, "Hf": 0.05, "Li": 0.01, "Th": 0.0}, "lowest_empty_state_shares": {"O": 0.48, "Si": 0.02, "Hf": 0.23, "Li": 0.03, "Th": 0.24}, "threshold_shift_V": -0.215, "largest_force_left_eV_per_angstrom": 0.057, "dopants": {"Li": {"effective_coordination_number": 3.36, "oxygen_bond_angstrom": 1.978, "share_of_its_oxygens_on_Si": 0.48, "share_of_its_oxygens_on_Hf": 0.67}, "Th": {"effective_coordination_number": 5.65, "oxygen_bond_angstrom": 2.364, "share_of_its_oxygens_on_Si": 0.55, "share_of_its_oxygens_on_Hf": 0.64}}, "Si_O_Si_bridges": 40, "oxygens_on_one_Si": 16, "O_O_bonds": 0}, "structure_from_the_learned_potentials": {"cell_angstrom": [10.5, 10.5, 28.0], "elements": "O Si O Si O O O O O O Si O Si O O O O Si O Si O O O Si O O Si O O O O Si Si Si O O Si O Si O O O O O O O Si Si Si O Si O Si Si O Si O O O O Si O Si Si O O O O O O Si O O Hf O O Hf Hf Hf Hf O Hf O O Hf O Hf Hf Hf Hf O Hf O O O Hf O O Hf Hf O O O O O O O O O O O Hf Hf O O O O O Hf O Hf Hf O Hf Hf O O O Hf O O O O O O O Hf O O O O O O O Li O Li Li O O Th O Li Li O O O Th Li", "tags": "011100111010010010100100011001100000111000110001110100000111101111111011211212222112122221111221122112222122121211212221211211122221121111121211111111111111111", "positions_angstrom": [[3.092, 1.121, 7.602], [0.372, 9.685, 10.26], [5.079, 5.679, 10.146], [6.578, 8.993, 11.096], [2.183, 6.984, 5.81], [3.866, 6.94, 7.851], [1.661, 2.17, 9.646], [10.001, 8.649, 9.322], [3.814, 0.712, 13.324], [9.058, 6.115, 8.52], [5.197, 0.197, 12.686], [5.565, 9.463, 7.443], [1.804, 0.98, 8.567], [10.415, 6.514, 10.711], [3.583, 2.873, 5.788], [0.832, 9.074, 6.449], [7.743, 9.943, 11.851], [8.568, 6.41, 7.009], [1.75, 10.066, 9.46], [7.041, 9.083, 8.005], [3.903, 4.361, 8.085], [8.017, 5.126, 16.006], [1.005, 6.893, 8.122], [4.42, 4.039, 6.57], [9.868, 6.897, 6.12], [8.836, 1.612, 12.947], [10.396, 7.351, 12.113], [9.535, 0.22, 5.441], [8.294, 2.97, 8.07], [1.063, 6.795, 13.042], [2.783, 6.209, 14.775], [8.001, 0.454, 5.974], [0.483, 0.132, 6.176], [3.167, 1.306, 5.997], [6.786, 10.088, 5.236], [8.024, 4.979, 6.387], [3.829, 5.217, 11.248], [5.606, 6.437, 14.487], [7.738, 1.126, 11.892], [7.524, 7.674, 7.251], [7.779, 2.079, 5.795], [0.487, 0.898, 7.622], [6.976, 8.803, 9.566], [0.22, 4.758, 18.049], [7.997, 10.326, 7.503], [5.934, 3.531, 6.777], [3.774, 6.914, 6.207], [8.258, 3.081, 9.735], [1.175, 6.273, 14.568], [0.351, 8.911, 11.723], [7.532, 3.424, 6.719], [6.188, 1.471, 12.388], [3.947, 5.738, 8.958], [5.308, 9.598, 5.846], [4.627, 8.132, 5.495], [0.841, 7.464, 6.598], [4.285, 0.281, 5.429], [7.766, 1.613, 10.352], [5.186, 9.825, 11.306], [10.31, 0.642, 10.727], [0.459, 2.186, 10.761], [4.343, 5.45, 5.743], [10.266, 7.009, 9.19], [4.16, 5.9, 14.013], [7.288, 4.131, 10.415], [3.914, 6.261, 12.463], [3.887, 3.726, 11.795], [2.739, 5.637, 10.082], [1.041, 2.488, 12.24], [1.712, 0.873, 5.364], [1.815, 4.813, 17.835], [6.617, 7.643, 11.929], [3.85, 3.165, 20.758], [6.913, 1.353, 17.481], [5.607, 3.031, 16.942], [9.05, 8.411, 22.712], [2.054, 8.328, 16.927], [10.347, 3.16, 22.34], [2.436, 8.413, 21.239], [5.099, 3.161, 22.342], [6.57, 10.161, 20.95], [4.209, 10.345, 15.364], [0.138, 1.814, 18.368], [9.099, 6.66, 20.754], [9.254, 8.974, 16.363], [9.05, 1.413, 22.712], [10.347, 6.66, 22.34], [10.348, 10.16, 22.341], [7.684, 1.41, 21.236], [4.217, 3.072, 18.654], [8.436, 2.65, 16.807], [9.279, 3.24, 18.6], [5.783, 9.735, 13.916], [9.099, 10.159, 20.755], [3.801, 8.413, 22.715], [7.495, 8.214, 13.819], [4.31, 4.292, 14.437], [3.8, 4.917, 22.716], [2.434, 4.914, 21.24], [4.273, 6.506, 18.686], [8.08, 4.962, 18.962], [0.991, 4.911, 22.762], [3.8, 1.414, 22.715], [9.05, 4.912, 22.713], [1.322, 6.662, 20.951], [0.616, 7.384, 15.645], [9.1, 3.161, 20.754], [6.244, 8.41, 22.76], [5.569, 10.437, 16.77], [6.572, 3.16, 20.951], [2.63, 4.816, 19.236], [5.098, 10.16, 22.341], [6.086, 4.441, 15.565], [3.007, 10.221, 17.181], [6.243, 1.41, 22.763], [9.011, 7.23, 12.911], [1.321, 3.161, 20.953], [1.322, 10.163, 20.952], [7.685, 4.91, 21.237], [7.971, 1.676, 19.157], [2.434, 1.412, 21.24], [7.652, 6.321, 17.477], [8.281, 10.354, 17.284], [7.684, 8.411, 21.237], [4.319, 10.056, 18.714], [5.371, 1.337, 18.91], [2.781, 1.459, 19.008], [3.85, 10.162, 20.756], [5.098, 6.66, 22.34], [6.57, 6.66, 20.95], [3.85, 6.664, 20.756], [9.151, 7.584, 17.891], [5.112, 4.777, 19.121], [0.992, 8.411, 22.764], [2.504, 3.47, 17.19], [3.582, 8.483, 15.61], [1.608, 1.341, 17.133], [7.508, 7.816, 15.804], [0.632, 4.73, 14.619], [0.992, 1.41, 22.764], [2.68, 8.365, 18.942], [6.243, 4.91, 22.762], [5.291, 8.293, 18.726], [3.164, 1.555, 15.59], [9.436, 0.289, 18.881], [8.909, 9.477, 14.42], [5.471, 7.651, 15.976], [5.815, 3.228, 11.412], [5.654, 6.148, 17.099], [2.499, 6.257, 17.357], [2.496, 2.826, 13.893], [0.634, 2.041, 15.357], [10.026, 6.413, 19.128], [6.914, 5.907, 10.738], [7.11, 3.414, 14.29], [9.815, 3.201, 10.258], [0.604, 9.81, 16.877], [9.243, 3.217, 14.715], [9.815, 10.373, 13.027]]}, "structure_after_r2SCAN": {"cell_angstrom": [10.5, 10.5, 28.0], "elements": "O Si O Si O O O O O O Si O Si O O O O Si O Si O O O Si O O Si O O O O Si Si Si O O Si O Si O O O O O O O Si Si Si O Si O Si Si O Si O O O O Si O Si Si O O O O O O Si O O Hf O O Hf Hf Hf Hf O Hf O O Hf O Hf Hf Hf Hf O Hf O O O Hf O O Hf Hf O O O O O O O O O O O Hf Hf O O O O O Hf O Hf Hf O Hf Hf O O O Hf O O O O O O O Hf O O O O O O O Li O Li Li O O Th O Li Li O O O Th Li", "tags": "011100111010010010100100011001100000111000110001110100000111101111111011211212222112122221111221122112222122121211212221211211122221121111121211111111111111111", "positions_angstrom": [[3.092, 1.121, 7.602], [0.442, 9.668, 10.25], [5.162, 5.674, 10.062], [6.734, 8.952, 11.096], [2.183, 6.984, 5.81], [3.866, 6.94, 7.851], [1.719, 2.161, 9.656], [10.014, 8.648, 9.343], [3.985, 0.678, 13.28], [9.058, 6.115, 8.52], [5.366, 0.174, 12.646], [5.565, 9.463, 7.443], [1.804, 0.98, 8.567], [10.51, 6.486, 10.69], [3.583, 2.873, 5.788], [0.832, 9.074, 6.449], [7.898, 9.924, 11.818], [8.568, 6.41, 7.009], [1.79, 10.046, 9.412], [7.041, 9.083, 8.005], [3.903, 4.361, 8.085], [8.389, 5.191, 15.897], [1.005, 6.893, 8.122], [4.42, 4.039, 6.57], [9.868, 6.897, 6.12], [8.992, 1.615, 12.886], [10.608, 7.319, 12.093], [9.535, 0.22, 5.441], [8.294, 2.97, 8.07], [1.339, 6.798, 12.96], [3.087, 6.28, 14.707], [8.001, 0.454, 5.974], [0.483, 0.132, 6.176], [3.167, 1.306, 5.997], [6.786, 10.088, 5.236], [8.024, 4.979, 6.387], [3.984, 5.237, 11.235], [5.918, 6.501, 14.402], [7.892, 1.107, 11.854], [7.524, 7.674, 7.251], [7.779, 2.079, 5.795], [0.487, 0.898, 7.622], [7.042, 8.775, 9.55], [0.667, 4.844, 18.002], [7.997, 10.326, 7.503], [5.934, 3.531, 6.777], [3.774, 6.914, 6.207], [8.331, 3.052, 9.729], [1.481, 6.35, 14.515], [0.513, 8.879, 11.688], [7.532, 3.424, 6.719], [6.334, 1.459, 12.33], [3.947, 5.738, 8.958], [5.308, 9.598, 5.846], [4.627, 8.132, 5.495], [0.841, 7.464, 6.598], [4.285, 0.281, 5.429], [7.898, 1.559, 10.301], [5.328, 9.756, 11.308], [10.428, 0.628, 10.778], [0.539, 2.198, 10.796], [4.343, 5.45, 5.743], [10.274, 7.008, 9.192], [4.466, 5.954, 13.965], [7.365, 4.082, 10.446], [4.192, 6.295, 12.413], [4.035, 3.746, 11.789], [2.811, 5.64, 10.141], [1.131, 2.548, 12.259], [1.712, 0.873, 5.364], [2.255, 4.905, 17.764], [6.87, 7.604, 11.91], [4.369, 3.267, 20.677], [7.347, 1.455, 17.416], [6.032, 3.126, 16.876], [9.569, 8.513, 22.632], [2.428, 8.417, 16.9], [10.866, 3.262, 22.26], [2.955, 8.514, 21.159], [5.618, 3.262, 22.261], [7.09, 10.262, 20.87], [4.563, 10.409, 15.341], [0.586, 1.915, 18.299], [9.618, 6.761, 20.674], [9.643, 9.048, 16.259], [9.569, 1.515, 22.632], [10.866, 6.762, 22.26], [10.867, 10.261, 22.261], [8.203, 1.512, 21.156], [4.687, 3.18, 18.577], [8.865, 2.744, 16.724], [9.723, 3.334, 18.521], [6.043, 9.778, 13.876], [9.618, 10.261, 20.674], [4.32, 8.515, 22.635], [7.8, 8.272, 13.768], [4.622, 4.354, 14.387], [4.32, 5.019, 22.636], [2.954, 5.015, 21.16], [4.715, 6.609, 18.605], [8.564, 5.077, 18.865], [1.51, 5.012, 22.682], [4.32, 1.516, 22.634], [9.569, 5.014, 22.632], [1.841, 6.764, 20.871], [0.966, 7.494, 15.569], [9.62, 3.263, 20.673], [6.763, 8.512, 22.68], [5.952, 10.561, 16.705], [7.091, 3.262, 20.871], [3.116, 4.902, 19.141], [5.617, 10.262, 22.261], [6.424, 4.526, 15.476], [3.387, 10.298, 17.138], [6.762, 1.512, 22.682], [9.265, 7.164, 12.948], [1.84, 3.263, 20.872], [1.841, 10.264, 20.872], [8.204, 5.012, 21.156], [8.439, 1.767, 19.072], [2.953, 1.514, 21.16], [8.038, 6.399, 17.362], [8.684, 10.449, 17.166], [8.203, 8.513, 21.157], [4.781, 10.156, 18.627], [5.839, 1.436, 18.86], [3.259, 1.569, 18.92], [4.369, 10.264, 20.676], [5.617, 6.762, 22.26], [7.09, 6.762, 20.869], [4.369, 6.765, 20.676], [9.54, 7.66, 17.777], [5.583, 4.888, 19.039], [1.511, 8.513, 22.684], [2.912, 3.569, 17.095], [3.965, 8.531, 15.608], [2.038, 1.434, 17.07], [7.847, 7.9, 15.738], [0.921, 4.819, 14.597], [1.511, 1.512, 22.684], [3.155, 8.452, 18.884], [6.762, 5.011, 22.682], [5.754, 8.39, 18.626], [3.591, 1.661, 15.554], [9.888, 0.384, 18.76], [9.256, 9.515, 14.308], [5.811, 7.711, 15.895], [5.92, 3.194, 11.408], [6.035, 6.214, 16.991], [2.89, 6.363, 17.29], [2.776, 2.85, 13.862], [1.032, 2.124, 15.27], [10.373, 6.436, 18.987], [7.014, 5.882, 10.723], [7.426, 3.479, 14.208], [9.892, 3.188, 10.237], [0.981, 9.9, 16.81], [9.569, 3.279, 14.614], [10.106, 10.477, 12.936]]}, "run_times": ["melt and quench of 2 cells with the learned potential PET-MAD, 64 runs (159 atoms): 2,558 to 6,768 s each on 4 vCPUs (AMD EPYC, Intel Xeon).", "r²SCAN relaxation, 128 runs (159 atoms): 116 to 1,027 s each on 16 vCPUs (AMD EPYC, Intel Xeon).", "HSE06 single point, 4 runs (159 atoms): 545 to 753 s each on 16 vCPUs (Intel Xeon)."]}